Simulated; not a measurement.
{"material": "LiIr", "structure_type": "space group P-6m2", "space_group": "P-6m2 (187)", "method": "Plane-wave PAW DFT, on a perfect, fully ordered crystal. r²SCAN, PBEsol and RPBE each relaxed it at 0 K within its space group, and searched its primitive cell for a lower electronic or magnetic state. Each keeps its own lattice. The main method is r²SCAN, whose lattice and moments any further method takes, with no such search. Spin–orbit coupling is left out unless it's named. The linearised Boltzmann equation was solved with harmonic phonons and their couplings from density-functional perturbation theory. It leaves out thermal expansion, anharmonicity, defects, and scattering by other electrons or by spins. A mean resistivity is that of the mean conductivity. A mean free path is the Fermi surface's ρλ over the resistivity, unless it's weighted by the current.", "lab_check": "This method missed its lab check. At room temperature the main method differed from the measured phonon-limited resistivities of 10 compounds by a factor of 1.6 on average (7 too low). Studies of one compound can differ by 70%. It differed from 16 less certain values, most of which include defects' resistance, by a factor of 1.9 on average (15 too low).", "conventional_cell_by_method": {"r²SCAN": {"a_A": 2.6487, "c_A": 4.3648}, "PBEsol": {"a_A": 2.637, "c_A": 4.3625}, "RPBE": {"a_A": 2.6804, "c_A": 4.4412}}, "primitive_cell_in_r²SCAN": {"vectors_A": [[2.6487, 0.0, 0.0], [-1.3244, 2.2939, 0.0], [0.0, 0.0, 4.3648]], "fractional_sites": [["Li", 0.0, 0.0, 0.0], ["Ir", 0.3333, 0.6667, 0.5]]}, "by_method": {"r²SCAN": {"resistivity_uohm_cm": {"295 K": {"along a": 6.39, "along c": 1700.0, "mean": 9.57}, "373 K": {"along a": 8.26, "along c": 2170.0, "mean": 12.4}, "673 K": {"along a": 15.4, "along c": 3890.0, "mean": 23.0}}, "at_295_K": {"mean_free_path_nm": {"along a": 8.38, "along c": 5.66}, "current_weighted_mean_free_path_nm": {"along a": 9.13, "along c": 8.86}}, "on_the_0_K_Fermi_surface": {"electron_phonon_coupling": 0.363, "transport_coupling": {"along a": 0.558, "along c": 0.441}, "log_mean_phonon_meV": 14.2, "squared_plasma_energy_eV2": {"along a": 77.4, "along c": 0.258}}}, "PBEsol": {"resistivity_uohm_cm": {"295 K": {"along a": 5.81, "along c": 1470.0, "mean": 8.7}, "373 K": {"along a": 7.5, "along c": 1880.0, "mean": 11.2}, "673 K": {"along a": 14.1, "along c": 3430.0, "mean": 21.1}}, "at_295_K": {"mean_free_path_nm": {"along a": 9.14, "along c": 6.02}, "current_weighted_mean_free_path_nm": {"along a": 9.86, "along c": 9.42}}, "on_the_0_K_Fermi_surface": {"electron_phonon_coupling": 0.328, "transport_coupling": {"along a": 0.491, "along c": 0.395}, "log_mean_phonon_meV": 14.5, "squared_plasma_energy_eV2": {"along a": 75.5, "along c": 0.267}}}, "RPBE": {"resistivity_uohm_cm": {"295 K": {"along a": 6.74, "along c": 1670.0, "mean": 10.1}, "373 K": {"along a": 8.71, "along c": 2120.0, "mean": 13.0}, "673 K": {"along a": 16.3, "along c": 3730.0, "mean": 24.4}}, "at_295_K": {"mean_free_path_nm": {"along a": 8.14, "along c": 5.67}, "current_weighted_mean_free_path_nm": {"along a": 8.9, "along c": 8.8}}, "on_the_0_K_Fermi_surface": {"electron_phonon_coupling": 0.343, "transport_coupling": {"along a": 0.535, "along c": 0.427}, "log_mean_phonon_meV": 13.6, "squared_plasma_energy_eV2": {"along a": 70.4, "along c": 0.246}}}, "r²SCAN with spin–orbit coupling": {"resistivity_uohm_cm": {"295 K": {"along a": 10.8, "along c": 1140.0, "mean": 16.1}, "373 K": {"along a": 13.5, "along c": 1440.0, "mean": 20.1}, "673 K": {"along a": 21.2, "along c": 2390.0, "mean": 31.7}}, "at_295_K": {"mean_free_path_nm": {"along a": 6.24, "along c": 3.38}, "current_weighted_mean_free_path_nm": {"along a": 7.64, "along c": 5.34}}, "on_the_0_K_Fermi_surface": {"electron_phonon_coupling": 0.373, "transport_coupling": {"along a": 0.561, "along c": 0.455}, "log_mean_phonon_meV": 13.9, "squared_plasma_energy_eV2": {"along a": 47.6, "along c": 0.369}}}}, "mean_resistivity_at_295_K": {"range_across_methods_as_percent_of_their_mean": 67.0, "over_copper's_in_the_same_functional": {"r²SCAN": 5.77, "PBEsol": 5.37, "RPBE": 5.41, "r²SCAN with spin–orbit coupling": 9.73}}, "convergence_in_r²SCAN_at_295_K": {"meshes": {"electrons": [24, 24, 12], "phonons": [6, 6, 3], "scattering": [24, 24, 12]}, "compared_with": {"electrons": [36, 36, 20], "phonons": [9, 9, 5], "scattering": [34, 34, 18]}, "largest_change_of_the_resistivity_along_an_axis_percent": 3.7}, "run_times": ["r²SCAN relaxation of the crystal, with a search for lower electronic states, in the DFT code (2 atoms): 31 s on 32 vCPUs (AMD EPYC).", "PBEsol relaxation of the crystal, with a search for lower electronic states, in the DFT code (2 atoms): 56 s on 32 vCPUs (Intel Xeon).", "RPBE relaxation of the crystal, with a search for lower electronic states, in the DFT code (2 atoms): 16 s on 32 vCPUs (AMD EPYC).", "r²SCAN phonons and phonon-limited resistivity, in the DFT code, 2 runs (2 atoms): 41 to 70 s each on one H100.", "PBEsol phonons and phonon-limited resistivity, in the DFT code, 2 runs (2 atoms): 35 to 41 s each on one H100.", "RPBE phonons and phonon-limited resistivity, in the DFT code, 2 runs (2 atoms): 43 to 57 s each on one H100.", "r²SCAN with spin–orbit coupling phonons and phonon-limited resistivity, in the DFT code, 2 runs (2 atoms): 71 to 83 s each on one H100.", "r²SCAN phonons and phonon-limited resistivity, in the DFT code (2 atoms): 1,010 s on 32 vCPUs (AMD EPYC)."]}